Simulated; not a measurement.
{"formula": "Ta2Al", "space_group": "P4_2/mnm", "property": "surface energy and work function", "of": {"face": "(0 0 1)", "terminations": ["Ta6Al5, with 4 Ta at 1.30 Å beneath it as cut", "4 Ta, with Ta6Al5 at 1.30 Å beneath it as cut"]}, "method": {"name": "r²SCAN on a slab", "program": "dft", "known_error": "In our r²SCAN tests, work functions were 0.2 eV too low on average and up to 0.7 (37 faces of 16 crystals), and five elements' mean surface energies within 21% of measurement; compounds' are untested."}, "notes": ["The surface stress is rough: in our test on one face of a metal, it went from 0.8 to 1.9 N/m with the mesh and the thickness.", "The cut breaks 30.6 Ta–Al (2.82 to 3.06 Å) and 26.5 Ta–Ta (2.58 to 3.30 Å) bonds per nm², for the two new faces together.", "The slab's two sides differ, so its energy and stress are their means, and any pair of numbers is in the order of the terminations.", "The slab is bare and stoichiometric. A learned potential (PET-OMat) chose its cut and starting positions, from which r²SCAN relaxed it, with its middle held. A reconstruction may have been missed, and no other thickness was tried.", "The values leave out spin–orbit coupling."], "caution": "The crystal's structure or ground state is in some doubt; see the notes after the results.", "structure": {"cell": {"a": 9.904, "c": 5.188}, "sites": [["Ta", "4f", 0.3979, 0.3979, 0], ["Ta", "8i", 0.1291, 0.4644, 0], ["Ta", "8j", 0.1814, 0.1814, 0.2518], ["Al", "2a", 0, 0, 0], ["Al", "8i", 0.0664, 0.7377, 0]], "relaxed_in": "r²SCAN", "starting_structure": "a calculated one from the Materials Project", "slab": {"atoms": 60, "thickness_A": 10.4, "surface_cell": {"a": 9.9, "b": 9.9, "gamma": 90.0}}}, "values": {"mean_surface_energy_J_per_m2": 2.55, "work_function_eV": [4.42, 3.58], "mean_tensile_surface_stress_averaged_over_directions_N_per_m": 2.1, "outer_atoms_move_out_from_slab_middle_A": [{"Ta": {"least": -0.24, "greatest": -0.14}, "Al": -0.05}, {"Ta": -0.13}]}, "ground_state": {"method": "r²SCAN", "program": "dft", "energy_above_hull_meV_per_atom": 0, "magnetic_order": "none"}, "notes_on_the_results": {"notes": ["Another cut of this face gives 2.48 J/m².", "The remaining notes are on the crystal's structure and ground state.", "Learned potentials relaxed some other structures of this formula and put them higher, and DFT didn't calculate them, so one may still be lower."]}, "run_times": {"this_property": ["The learned potential PET-OMat, first guess at the structure, which DFT may not use (30 atoms): 10 s on 4 vCPUs (AMD EPYC).", "The learned potential PET-OMat, screening and relaxations of candidate slabs, 4 runs: from 37 s (at most 112 atoms, 1 face) to 1.8 min (at most 200 atoms, 4 faces) on 16 vCPUs (AMD EPYC), summing to 4.9 min.", "r²SCAN relaxation in a fixed cell, 5 runs (60 atoms, cell with vacuum): from 56 s (16 k-points, 6 steps) to 2.2 min (21 k-points, 7 steps) on 16 vCPUs (AMD EPYC), summing to 7.2 min.", "r²SCAN single point, 8 runs: from 29 s (30 atoms, 468 k-points) to 2.0 min (60 atoms, 44 k-points, cell with vacuum) on 16 vCPUs (AMD EPYC), summing to 8.9 min.", "Together these used 5.6 vCPU-hours.", "These runs were for 5 cuts of its faces together."]}}